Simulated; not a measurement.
{"formula": "ZrNbHgC", "space_group": "P-3m1", "property": "orbital make-up of the electronic states", "method": {"name": "r²SCAN, with Löwdin's projections of the states", "program": "our DFT code", "known_error": "In our tests on 61 crystals, our DFT code and VASP agreed within 0.05 eV on a centre and 1 point on a share nine times in ten, but another choice of orbitals often changes a share by 10 to 60% of itself, and typically moves a centre by 0.1 eV, or by 0.3 for an early metal's d and 0.7 for a metal's p."}, "notes": ["Our DFT code projects the states on free atoms' orbitals, made orthogonal by Löwdin's method, and our own script averages over energy, so counts and shares are approximate.", "A shell's centre is the mean energy of the middle 80% of its filled states, over all its element's atoms, and its marks are the means around their 10% and 90% points. Its count includes its share of the bonds, so a formally empty shell has one too.", "Energies are from the Fermi level, and states are counted down to −17 eV. A shell may have gaps between its marks, so its centre is a mean and needn't be a level. Weight in a distant band can pull a mark far out, and the centre too.", "Densities of states are of both spins, and are converged to about 5%, except beside narrow peaks and in dips. Those at the Fermi level are averaged over about 0.1 eV, so beside a steep edge they take in its tail.", "The rest of the states lies in shells that aren't named, such as most elements' outer s, or in no orbital, as between the atoms. Most metals' empty p shells aren't projected on, so their neighbours' counts and shares take in part of that weight.", "These states are calculated without spin–orbit coupling, which would split Hg 5d."], "structure": {"cell": {"a": 3.296, "c": 14.399}, "sites": [["Zr", "2d", "1/3", "2/3", 0.0876], ["Nb", "2d", "1/3", "2/3", 0.4242], ["Hg", "2d", "1/3", "2/3", 0.7413], ["C", "1a", 0, 0, 0], ["C", "1b", 0, 0, 0.5]], "relaxed_in": "r²SCAN", "starting_structure": "a calculated one, made by putting other elements into a structure from the Materials Project or the Crystallography Open Database and relaxing it with the learned potential PET-OMat"}, "values": {"filled_shells": {"Zr 4d": {"electrons_per_atom": 3.0, "centre_eV": -2.37, "lower_mark_eV": null, "upper_mark_eV": -0.3}, "Nb 4d": {"electrons_per_atom": 4.2, "centre_eV": -2.82, "lower_mark_eV": null, "upper_mark_eV": -0.6}, "Hg 5d": {"electrons_per_atom": 9.9, "centre_eV": -7.36, "lower_mark_eV": -7.9, "upper_mark_eV": -6.7}, "C 2p": {"electrons_per_atom": 3.2, "centre_eV": -3.79, "lower_mark_eV": -5.2, "upper_mark_eV": -2.3}}, "states_at_the_fermi_level_per_eV_per_atom": 0.36, "mean_states_per_eV_per_atom_in_ranges_from_the_fermi_level": {"−1.5 to 0 eV": 0.66, "−0.3 to 0 eV": 0.52, "0 to 0.3 eV": 0.31, "0 to 1.5 eV": 0.45}, "shares_at_the_fermi_level_percent": {"Zr 4d": 45, "Nb 4d": 27, "C 2p": 6, "Hg 5d": 2, "the rest": 20}, "states_at_the_fermi_level_per_eV_per_atom_of_its_element": {"Zr 4d": 0.66, "Nb 4d": 0.4, "Hg 5d": 0.028, "C 2p": 0.082}}, "ground_state": {"method": "r²SCAN", "program": "our DFT code", "energy_above_hull_meV_per_atom": 42, "magnetic_order": "none"}, "notes_on_the_results": {"notes": ["Part of Zr 4d lies far down, among the s bands, which pull its lower mark down to −7.3 eV, so that isn't given as a value.", "Part of Nb 4d lies far down, among the s bands, which pull its lower mark down to −7.5 eV, so that isn't given as a value.", "Within 1.5 eV of the Fermi level the density of states, per eV and atom and averaged over about 0.1 eV, is highest (1.06) at −0.95 eV. It stays above half of that from −1.43 to −0.43 eV. Within 1.5 eV of the Fermi level it is lowest (0.29) at +0.15 eV."]}, "run_times": {"this_property": ["Our DFT code, r²SCAN single point with density of states (8 atoms, 432 k-points, 2,645-point k-mesh for the density of states): 20 s on 16 vCPUs (Intel Xeon)."]}}